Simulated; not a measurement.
{"formula": "PdIn6Ga2O8", "space_group": "Fm-3m", "property": "dielectric response", "method": {"name": "r²SCAN perturbation theory, at 0 K", "program": "dft", "known_error": "In our tests against measurements, in r²SCAN, electronic permittivities over 5, in transition metals' compounds, were typically 16% too high (12 crystals), and static ones under 20 in those compounds were 13% off (10, mostly measured at room temperature)."}, "notes": ["In our tests on crystals that have gaps under 1.5 eV and no Pb or Bi, the electronic permittivity was up to 40% off.", "The indices and the reflectance, at normal incidence, hold well below the gap and above the vibrations, and the polarisability is by Clausius and Mossotti's relation.", "Tensors have x along a and y in the plane of a and b, and a Born tensor is that of the atom at its site's listed position, with a row for each direction of the field.", "The listed frequencies are harmonic, at Γ and transverse, with each degenerate set given once. Stability away from Γ wasn't calculated.", "The remaining notes are on the crystal's structure and ground state.", "The gap of an oxide of Zn, Cd, In or tetravalent Sn in r²SCAN is often half the real one."], "caution": "Some of these results are doubtful; see the notes after them.", "structure": {"cell": {"a": 10.011}, "sites": [["Pd", "4a", 0, 0, 0], ["In", "24e", 0.2525, 0, 0], ["Ga", "8c", 0.25, 0.25, 0.25], ["O", "32f", 0.3587, 0.3587, 0.3587]], "relaxed_in": "r²SCAN", "starting_structure": "a guess, made by putting other elements into another crystal's structure, and relaxing or resizing it with learned potentials"}, "values": {"static_permittivity": 14.9, "electronic_permittivity": 6.62, "ionic_permittivity": 8.26, "refractive_index": 2.57, "principal_refractive_indices": [2.573, 2.573, 2.573], "birefringence": 0.0, "reflectance_below_the_gap": 0.194, "electronic_polarisability_Å3_per_formula_unit": 39.0, "static_permittivity_tensor": [[14.9, 0, 0], [0, 14.9, 0], [0, 0, 14.9]], "electronic_permittivity_tensor": [[6.62, 0, 0], [0, 6.62, 0], [0, 0, 6.62]], "born_charges_e": [{"site": "Pd", "mean": -2.37}, {"site": "In", "mean": 3.08, "tensor": [[3.47, 0, 0], [0, 2.88, 0], [0, 0, 2.88]]}, {"site": "Ga", "mean": 2.82}, {"site": "O", "mean": -2.72, "tensor": [[-2.72, 0.21, 0.21], [0.21, -2.72, 0.21], [0.21, 0.21, -2.72]]}], "infrared_active_frequencies_cm-1": [133, 213, 268, 356, 552], "permittivity_that_each_adds": [0.14, 2.07, 0.12, 5.76, 0.18], "other_optical_frequencies_cm-1": [71, 102, 115, 172, 226, 247, 287, 336, 381, 402, 446, 496, 565, 629], "highest_polar_longitudinal_frequency_cm-1": 571}, "ground_state": {"method": "r²SCAN", "program": "dft", "energy_above_hull_meV_per_atom": 0, "magnetic_order": "none"}, "notes_on_the_results": {"notes": ["The k-mesh may be coarse for the vibrations. It wasn't refined further, since a small error in their forces would change the static permittivity by under 4%.", "The least direct gap is only 1.32 eV in r²SCAN, whose gaps are usually too narrow, so the electronic permittivity and the figures that grow with it may be too large. In our tests r²SCAN's ε∞ was 7% above measurement in GaAs, but 29% in Cu₂O, whose band edge has d states.", "Of the 8.26 that the ions add to the mean permittivity, 5.76 comes from the vibration at 356 cm⁻¹ (kinetic energy 82% O and 13% Ga) and 2.07 from that at 213 cm⁻¹ (42% Ga, 41% In and 13% O). The lowest vibration that adds 0.1 or more is at 133 cm⁻¹ (50% In, 26% Pd and 21% Ga), and adds 0.14. The polar vibrations' mean frequency, weighted by what each adds and taken over inverse squares, is 286 cm⁻¹.", "The lowest optical vibration's kinetic energy is 95% In, and the highest one's 100% O.", "The structure's symmetry forbids piezoelectricity."]}, "run_times": {"this_property": ["r²SCAN DFPT Γ-point phonons, permittivity and Born charges with their ground state (17 atoms, 5×5×5 k-mesh, further k-points of its own for the field's response): 91 s on 16 vCPUs (AMD EPYC)."]}}